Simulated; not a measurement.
{"formula": "SrCaSi4", "space_group": "I-4m2", "property": "Bader charges", "method": {"name": "r²SCAN, with Bader's analysis of the density", "program": "our DFT code", "known_error": "In our tests on over 100 crystals, our DFT code's and VASP's mean charges of an element differed by 0.01 e in the median, and by about 0.3 e at most, in perchlorates, where our DFT code's match a calculation with all the electrons."}, "notes": ["A Bader charge is not an oxidation state: in a salt it's usually smaller, and in an alloy it also counts how the atoms share the space.", "Our own script averages the atoms' charges, and gives any maximum of the density on a bond between two like atoms of a non-metal or metalloid to those atoms.", "Electrons between the atoms, as in an electride, count as an atom's unless the density has a maximum there."], "caution": "The crystal's structure or ground state is in some doubt; see the notes after the results.", "structure": {"cell": {"a": 4.357, "c": 13.663}, "sites": [["Sr", "2a", 0, 0, 0], ["Ca", "2c", 0, 0.5, 0.25], ["Si", "4e", 0, 0, 0.4143], ["Si", "4f", 0, 0.5, 0.6665]], "relaxed_in": "r²SCAN", "starting_structure": "a calculated one from the Alexandria database"}, "values": {"mean_charges_e": {"Sr": 1.32, "Ca": 1.38, "Si": -0.68}, "mean_basin_volumes_Å3": {"Sr": 18.2, "Ca": 14.3, "Si": 24.3}}, "ground_state": {"method": "r²SCAN", "program": "our DFT code", "energy_above_hull_meV_per_atom": 24, "magnetic_order": "none"}, "notes_on_the_results": {"notes": ["The remaining notes are on the crystal's structure and ground state.", "Another structure of this formula, one from the Materials Project in space group P-3m1, lies 8 meV per atom below the crystal."]}, "run_times": {"this_property": ["Our DFT code, r²SCAN single point with Bader charges (6 atoms, 800 k-points): 26 s on 4 vCPUs (Intel Xeon)."]}}